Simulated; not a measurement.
{"formula": "BaNb(PO4)2", "space_group": "C2/m", "property": "effective masses", "method": {"name": "r²SCAN without spin–orbit coupling or phonons, as the bare bands' conductivity masses, averaged over each edge's carriers at 300 K", "program": "The DFT code and BoltzTraP2 26.3.1", "known_error": "We have no test on magnets or on bands as narrow as its electrons' and holes', whose masses depend strongly on the functional, and whose real carriers often hop as small polarons."}, "notes": ["A carrier's mass is the harmonic mean over directions.", "The distance to the next band is the least at one k-point, among the states within 0.1 eV of the edge.", "The masses are averaged over magnetic domains.", "The moments are held in their order, which a real crystal may have lost at 300 K. Another order, even of nearly the same energy, can halve or double a heavy mass.", "Values are capped at 50 mₑ. A heavier mass is only rough, and the interpolation's noise can make it far too light.", "The remaining notes are on the crystal's structure and ground state.", "r²SCAN can choose the wrong magnetic order, or give one to a crystal that really has none."], "caution": "Some of these results are doubtful; see the notes after them.", "values": {"electron_mass_mₑ": 7.3, "electron_masses_by_direction_mₑ": {"at 2° from the normal to the ab plane": 20, "across that direction": 5.6}, "electron_density_of_states_mass_mₑ": 5.5, "effective_density_of_conduction_states_at_300_K_per_cm3": 3.2e+20, "distance_to_the_next_conduction_band_of_its_spin_eV": 0.09, "hole_mass_mₑ": 16, "hole_masses_by_direction_mₑ": {"along b": 5.4, "at 2° from [10−1]": "over 50", "along [101]": "over 50"}, "hole_density_of_states_mass_mₑ": 20, "effective_density_of_valence_states_at_300_K_per_cm3": 2.3e+21, "distance_to_the_next_valence_band_of_its_spin_eV": "over 3"}, "structure": {"cell": {"a": 8.402, "b": 5.304, "c": 7.913, "beta": 95.05}, "sites": [["Ba", "2a", 0, 0, 0], ["Nb", "2c", 0, 0, 0.5], ["P", "4i", 0.3668, 0, 0.7167], ["O", "4i", 0.2285, 0, 0.5732], ["O", "4i", 0.3106, 0, 0.8927], ["O", "8j", 0.0331, 0.2607, 0.3081]], "relaxed_in": "r²SCAN", "starting_structure": "a calculated one, made by putting other elements into a structure from the Materials Project or the Crystallography Open Database and relaxing it with the learned potential PET-OMat"}, "ground_state": {"method": "r²SCAN", "program": "dft", "energy_above_hull_meV_per_atom": 13, "magnetic_order": "antiferromagnetic"}, "notes_on_the_results": {"notes": ["Holes: 5.37 mₑ along b, 410 at 2° from [10−1] and 630 along [101], with a harmonic mean of 15.8. Their density-of-states mass, with all bands and valleys, is 20.1 mₑ. At the edge's own wavevector, the next band of its spin lies 3.40 eV lower. Among the states within 0.1 eV of the edge, that vertical distance falls to about 3.05 eV.", "The gap of these bands, 0.92 eV, is well under HSE06's, 2.29, so their edges may be other states than the real ones, or have other shapes.", "The magnetic cell is twice as large as the crystal's primitive cell. That folds the bands, so the next band can be the same one, brought from another wavevector.", "The remaining notes are on the crystal's structure and ground state.", "Without a U, the gap in r²SCAN of a compound with moments on an open d shell can be several times too narrow."]}, "run_times": {"this_property": ["r²SCAN single point with band energies, 5 runs (24 atoms, 120 k-points, spin-polarised): from 31 s (bands at 1 k-point) to 95 s (bands at 301 k-points) on 16 vCPUs (AMD EPYC), summing to 5.8 min.", "BoltzTraP2, band interpolation and Boltzmann transport (24 atoms, 6 bands, 362 irreducible k-points): 4 s on 4 vCPUs (AMD EPYC).", "Together these used 92 vCPU-minutes."]}}